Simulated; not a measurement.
{"formula": "Al(SO4)(OH)", "space_group": "C2/c", "property": "shifts of the vibrations at Γ with pressure", "method": {"name": "harmonic modes at Γ, from force constants by perturbation theory in r²SCAN, in cells with 2% less and more volume, with the shape and atoms relaxed", "program": "The DFT code, with our own scripts for the modes and their slopes", "known_error": "In our tests on 14 insulators without moments, half of 62 measured slopes, all under 10 cm⁻¹ per GPa, were met within 0.4, and nine in ten within 1.1."}, "notes": ["A Grüneisen parameter is −d ln ν/d ln V, and a slope is that times the frequency over the bulk modulus, both at zero pressure and 0 K.", "In our tests, two codes' Grüneisen parameters differed by up to 0.15 for lines above 170 cm⁻¹, and mostly by up to 0.4 for those from 90 to 150, and none under 90 was compared. For a line near 90 cm⁻¹ that pressure softens fast, they were −5.9 and −4.4.", "Polar modes are taken at their transverse frequencies.", "The cell's angles change too, so the axes' changes needn't add up to the volume's.", "Wavevectors q are in the reciprocal axes of the conventional cell.", "The remaining notes are on the crystal's structure and ground state.", "The gap in r²SCAN is typically 20 to 30% too narrow, by our tests."], "caution": "Some of these results are doubtful; see the notes after them.", "structure": {"cell": {"a": 7.116, "b": 7.056, "c": 7.016, "beta": 119.27}, "sites": [["Al", "4a", 0, 0, 0], ["H", "4e", 0, 0.2222, 0.25], ["S", "4e", 0, 0.6234, 0.25], ["O", "4e", 0, 0.0853, 0.25], ["O", "8f", 0.0021, 0.2562, 0.5791], ["O", "8f", 0.1881, 0.502, 0.8457]], "relaxed_in": "r²SCAN", "starting_structure": "a calculated one from the Materials Project"}, "values": {"highest_mode_slope_cm-1_per_GPa": 0.7, "highest_mode_gruneisen_parameter": 0.01, "least_gruneisen_parameter_of_modes_from_50_cm-1": -19.1, "modes": [{"frequency_cm-1": 79, "symmetry": "Bg", "allowed_in": "Raman", "gruneisen_parameter": 2.9, "slope_cm-1_per_GPa": 2.7, "kinetic_energy_and_motion": "O 84%; turns SO₄ groups"}, {"frequency_cm-1": 126, "symmetry": "Bg", "allowed_in": "Raman", "gruneisen_parameter": -3.1, "slope_cm-1_per_GPa": -4.7, "kinetic_energy_and_motion": "O 74%"}, {"frequency_cm-1": 150, "symmetry": "Bu", "allowed_in": "infrared", "gruneisen_parameter": -19.1, "slope_cm-1_per_GPa": -34.5, "kinetic_energy_and_motion": "H 79%, O 17%; turns OH groups"}, {"frequency_cm-1": 153, "symmetry": "Ag", "allowed_in": "Raman", "gruneisen_parameter": 4.9, "slope_cm-1_per_GPa": 9.1, "kinetic_energy_and_motion": "O 96%; turns SO₄ groups"}, {"frequency_cm-1": 163, "symmetry": "Au", "allowed_in": "infrared", "gruneisen_parameter": 0.0, "slope_cm-1_per_GPa": 0.1, "kinetic_energy_and_motion": "O 95%; turns SO₄ groups"}, {"frequency_cm-1": 193, "symmetry": "Bu", "allowed_in": "infrared", "gruneisen_parameter": 0.91, "slope_cm-1_per_GPa": 2.1, "kinetic_energy_and_motion": "O 75%, Al 18%; turns SO₄ groups"}, {"frequency_cm-1": 224, "symmetry": "Bg", "allowed_in": "Raman", "gruneisen_parameter": -3.44, "slope_cm-1_per_GPa": -9.2, "kinetic_energy_and_motion": "O 53%, H 33%"}, {"frequency_cm-1": 233, "symmetry": "Bg", "allowed_in": "Raman", "gruneisen_parameter": 0.27, "slope_cm-1_per_GPa": 0.8, "kinetic_energy_and_motion": "O 85%; turns SO₄ groups"}, {"frequency_cm-1": 252, "symmetry": "Bu", "allowed_in": "infrared", "gruneisen_parameter": -0.23, "slope_cm-1_per_GPa": -0.7, "kinetic_energy_and_motion": "O 83%, Al 16%; turns SO₄ groups"}, {"frequency_cm-1": 268, "symmetry": "Ag", "allowed_in": "Raman", "gruneisen_parameter": 0.36, "slope_cm-1_per_GPa": 1.1, "kinetic_energy_and_motion": "O 72%, S 28%; shifts SO₄ groups"}, {"frequency_cm-1": 302, "symmetry": "Bu", "allowed_in": "infrared", "gruneisen_parameter": 0.4, "slope_cm-1_per_GPa": 1.5, "kinetic_energy_and_motion": "Al 49%, O 40%"}, {"frequency_cm-1": 321, "symmetry": "Au", "allowed_in": "infrared", "gruneisen_parameter": 1.37, "slope_cm-1_per_GPa": 5.3, "kinetic_energy_and_motion": "O 51%, Al 46%"}, {"frequency_cm-1": 322, "symmetry": "Bg", "allowed_in": "Raman", "gruneisen_parameter": 0.67, "slope_cm-1_per_GPa": 2.6, "kinetic_energy_and_motion": "O 76%"}, {"frequency_cm-1": 325, "symmetry": "Au", "allowed_in": "infrared", "gruneisen_parameter": 1.06, "slope_cm-1_per_GPa": 4.1, "kinetic_energy_and_motion": "Al 61%, O 31%"}, {"frequency_cm-1": 356, "symmetry": "Bu", "allowed_in": "infrared", "gruneisen_parameter": 1.36, "slope_cm-1_per_GPa": 5.8, "kinetic_energy_and_motion": "Al 61%, O 37%; stretches Al–O"}, {"frequency_cm-1": 367, "symmetry": "Bu", "allowed_in": "infrared", "gruneisen_parameter": 0.75, "slope_cm-1_per_GPa": 3.3, "kinetic_energy_and_motion": "Al 63%, O 35%; stretches Al–O"}, {"frequency_cm-1": 398, "symmetry": "Bu", "allowed_in": "infrared", "gruneisen_parameter": 0.92, "slope_cm-1_per_GPa": 4.4, "kinetic_energy_and_motion": "O 80%"}, {"frequency_cm-1": 404, "symmetry": "Ag", "allowed_in": "Raman", "gruneisen_parameter": 0.83, "slope_cm-1_per_GPa": 4.0, "kinetic_energy_and_motion": "O 95%; shifts OH groups"}, {"frequency_cm-1": 406, "symmetry": "Bg", "allowed_in": "Raman", "gruneisen_parameter": -0.57, "slope_cm-1_per_GPa": -2.8, "kinetic_energy_and_motion": "O 65%, H 32%"}, {"frequency_cm-1": 423, "symmetry": "Au", "allowed_in": "infrared", "gruneisen_parameter": 0.4, "slope_cm-1_per_GPa": 2.0, "kinetic_energy_and_motion": "O 87%; bends SO₄ groups"}, {"frequency_cm-1": 430, "symmetry": "Ag", "allowed_in": "Raman", "gruneisen_parameter": 0.32, "slope_cm-1_per_GPa": 1.6, "kinetic_energy_and_motion": "O 99%; bends SO₄ groups"}, {"frequency_cm-1": 490, "symmetry": "Au", "allowed_in": "infrared", "gruneisen_parameter": 0.45, "slope_cm-1_per_GPa": 2.6, "kinetic_energy_and_motion": "Al 72%, O 27%; stretches Al–O"}, {"frequency_cm-1": 518, "symmetry": "Ag", "allowed_in": "Raman", "gruneisen_parameter": 0.36, "slope_cm-1_per_GPa": 2.3, "kinetic_energy_and_motion": "O 99%; bends SO₄ groups"}, {"frequency_cm-1": 540, "symmetry": "Au", "allowed_in": "infrared", "gruneisen_parameter": 0.41, "slope_cm-1_per_GPa": 2.7, "kinetic_energy_and_motion": "O 98%; bends SO₄ groups"}, {"frequency_cm-1": 590, "symmetry": "Bu", "allowed_in": "infrared", "gruneisen_parameter": 0.35, "slope_cm-1_per_GPa": 2.5, "kinetic_energy_and_motion": "O 66%, S 28%; bends SO₄ groups"}, {"frequency_cm-1": 594, "symmetry": "Bg", "allowed_in": "Raman", "gruneisen_parameter": 1.1, "slope_cm-1_per_GPa": 7.9, "kinetic_energy_and_motion": "O 92%; shifts OH groups"}, {"frequency_cm-1": 597, "symmetry": "Bg", "allowed_in": "Raman", "gruneisen_parameter": 0.07, "slope_cm-1_per_GPa": 0.5, "kinetic_energy_and_motion": "O 74%, S 25%; bends SO₄ groups"}, {"frequency_cm-1": 616, "symmetry": "Au", "allowed_in": "infrared", "gruneisen_parameter": 0.73, "slope_cm-1_per_GPa": 5.4, "kinetic_energy_and_motion": "Al 74%, O 25%; stretches Al–O"}, {"frequency_cm-1": 660, "symmetry": "Ag", "allowed_in": "Raman", "gruneisen_parameter": 0.4, "slope_cm-1_per_GPa": 3.2, "kinetic_energy_and_motion": "O 76%, S 24%; bends SO₄ groups"}, {"frequency_cm-1": 665, "symmetry": "Bu", "allowed_in": "infrared", "gruneisen_parameter": 0.19, "slope_cm-1_per_GPa": 1.5, "kinetic_energy_and_motion": "O 61%, S 25%; bends SO₄ groups"}, {"frequency_cm-1": 667, "symmetry": "Bg", "allowed_in": "Raman", "gruneisen_parameter": 0.36, "slope_cm-1_per_GPa": 2.9, "kinetic_energy_and_motion": "O 72%, S 27%; bends SO₄ groups"}, {"frequency_cm-1": 676, "symmetry": "Au", "allowed_in": "infrared", "gruneisen_parameter": 0.49, "slope_cm-1_per_GPa": 4.0, "kinetic_energy_and_motion": "O 68%, S 24%; bends SO₄ groups"}, {"frequency_cm-1": 692, "symmetry": "Bu", "allowed_in": "infrared", "gruneisen_parameter": 1.2, "slope_cm-1_per_GPa": 10.0, "kinetic_energy_and_motion": "O 67%, Al 28%; shifts OH groups"}, {"frequency_cm-1": 1076, "symmetry": "Bu", "allowed_in": "infrared", "gruneisen_parameter": 0.4, "slope_cm-1_per_GPa": 5.1, "kinetic_energy_and_motion": "H 44%, O 36%, S 20%"}, {"frequency_cm-1": 1085, "symmetry": "Ag", "allowed_in": "Raman", "gruneisen_parameter": 0.32, "slope_cm-1_per_GPa": 4.2, "kinetic_energy_and_motion": "O 95%; stretches S–O symmetrically"}, {"frequency_cm-1": 1087, "symmetry": "Au", "allowed_in": "infrared", "gruneisen_parameter": 0.35, "slope_cm-1_per_GPa": 4.6, "kinetic_energy_and_motion": "O 98%; stretches S–O symmetrically"}, {"frequency_cm-1": 1096, "symmetry": "Bg", "allowed_in": "Raman", "gruneisen_parameter": 0.36, "slope_cm-1_per_GPa": 4.7, "kinetic_energy_and_motion": "H 39%, O 37%, S 24%; stretches S–O antisymmetrically"}, {"frequency_cm-1": 1139, "symmetry": "Bg", "allowed_in": "Raman", "gruneisen_parameter": 0.27, "slope_cm-1_per_GPa": 3.8, "kinetic_energy_and_motion": "H 42%, O 35%, S 23%; stretches S–O antisymmetrically"}, {"frequency_cm-1": 1142, "symmetry": "Ag", "allowed_in": "Raman", "gruneisen_parameter": 0.36, "slope_cm-1_per_GPa": 4.9, "kinetic_energy_and_motion": "O 62%, S 38%; stretches S–O antisymmetrically"}, {"frequency_cm-1": 1179, "symmetry": "Bu", "allowed_in": "infrared", "gruneisen_parameter": 0.25, "slope_cm-1_per_GPa": 3.5, "kinetic_energy_and_motion": "O 56%, S 42%; stretches S–O antisymmetrically"}, {"frequency_cm-1": 1185, "symmetry": "Au", "allowed_in": "infrared", "gruneisen_parameter": 0.31, "slope_cm-1_per_GPa": 4.4, "kinetic_energy_and_motion": "O 58%, S 42%; stretches S–O antisymmetrically"}, {"frequency_cm-1": 1204, "symmetry": "Bu", "allowed_in": "infrared", "gruneisen_parameter": 0.18, "slope_cm-1_per_GPa": 2.5, "kinetic_energy_and_motion": "H 48%, O 32%, S 19%"}, {"frequency_cm-1": 1236, "symmetry": "Bg", "allowed_in": "Raman", "gruneisen_parameter": 0.29, "slope_cm-1_per_GPa": 4.3, "kinetic_energy_and_motion": "O 54%, S 34%; stretches S–O antisymmetrically"}, {"frequency_cm-1": 3736, "symmetry": "Ag", "allowed_in": "Raman", "gruneisen_parameter": 0.01, "slope_cm-1_per_GPa": 0.4, "kinetic_energy_and_motion": "H 94%; stretches O–H"}, {"frequency_cm-1": 3739, "symmetry": "Au", "allowed_in": "infrared", "gruneisen_parameter": 0.01, "slope_cm-1_per_GPa": 0.7, "kinetic_energy_and_motion": "H 94%; stretches O–H"}], "bulk_modulus_GPa": 83, "percent_change_of_axes_for_1_percent_of_volume": {"a": 0.11, "b": 0.61, "c": 0.18}}, "ground_state": {"method": "r²SCAN", "program": "dft", "energy_above_hull_meV_per_atom": 0, "magnetic_order": "none"}, "notes_on_the_results": {"notes": ["Its harmonic spectrum, by frozen waves, has a mode of 71i cm⁻¹ at q = (0, 1/2, 0), so the crystal may distort at 0 K, and all of this is for the undistorted structure."]}, "run_times": {"this_property": ["r²SCAN relaxation in a fixed cell, 9 runs (16 atoms, 243 k-points): from 8 s (1 step) to 18 s (5 steps) on 16 vCPUs (AMD EPYC), summing to 2.1 min.", "r²SCAN DFPT Γ-point phonons with their ground state, 3 runs (16 atoms, 64 k-points): 19 to 28 s each on 16 vCPUs (Intel Xeon), summing to 67 s.", "Together these used 52 vCPU-minutes."]}}